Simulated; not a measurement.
{"formula": "As2S3", "space_group": "P-1", "property": "lattice thermal conductivity", "of": {"temperature_K": 300}, "method": {"name": "the phonons' Boltzmann equation with three-phonon, four-phonon and isotope scattering, and wave-like tunnelling between branches, on forces from r²SCAN+rVV10", "program": "The DFT code, phono3py 4.13 and FourPhonon 1.3, with our own scripts for the force constants", "known_error": "In our test of r²SCAN+rVV10 near 300 K on 14 crystals of layers or chains, and none of molecules, it was typically a factor of 1.4 from the measured value, and mostly too high."}, "notes": ["The conductivity is a mean over directions, for the perfect lattice as it is at 0 K, whether or not that survives to this temperature.", "The force constants were fitted to the forces in 142 randomly displaced supercells, with Born charges found by perturbation theory with r²SCAN.", "Across weak bonds the value is the least sure: in three layered crystals, other random supercells moved it by 11 to 24%, and the ratio of the best direction to the worst by up to 37%.", "The strongest bonds set the cubic forces' share, which says little of a loosely held atom.", "The carriers' medians are weighted by the heat that each mode carries, and that of the free path needn't be the product of the other two. These medians follow whichever modes still carry the heat, so more scattering can raise them.", "The carriers' speed along a direction is only its part that way, and the figures that name no direction are of the mean.", "Branches are counted from the lowest at each wavevector.", "The phonons' mesh has 315 wavevectors, and a listed mode's share of the heat is that of all its equivalent wavevectors together. The modes nearest Γ also stand for the longer waves that the mesh misses, so their shares, and those of the lowest frequencies, depend on the mesh.", "Tunnelling between branches is in the conductivity, and is left out of the shares of the heat and of the medians.", "The grains' walls are taken to scatter every phonon. The values by axis within one grain have the bulk crystal's tunnelling.", "An element's sites are numbered in the order in which the structure lists them.", "Wavevectors q are in the reciprocal axes of the conventional cell.", "The remaining notes are on the crystal's structure and ground state.", "A real form can lie above another if it is made at high pressure or temperature. DFT can also misrank two forms, as r²SCAN puts rutile above anatase, and hcp Co above bcc.", "The gap in r²SCAN+rVV10 is typically 20 to 30% too narrow, by our tests."], "caution": "Some of these results are doubtful; see the notes after them.", "structure": {"cell": {"a": 5.759, "b": 8.807, "c": 10.266, "alpha": 77.9, "beta": 76.19, "gamma": 89.85}, "sites": [["As", "2i", 0.0648, 0.1369, 0.3318], ["As", "2i", 0.1881, 0.8271, 0.1626], ["As", "2i", 0.3766, 0.6764, 0.8339], ["As", "2i", 0.3911, 0.3616, 0.6723], ["S", "2i", 0.0543, 0.2759, 0.6262], ["S", "2i", 0.0985, 0.0804, 0.1213], ["S", "2i", 0.2475, 0.4236, 0.881], ["S", "2i", 0.2427, 0.3802, 0.2523], ["S", "2i", 0.311, 0.7761, 0.6228], ["S", "2i", 0.4986, 0.1182, 0.7556]], "relaxed_in": "r²SCAN+rVV10", "starting_structure": "a measured one from the Crystallography Open Database"}, "values": {"conductivity_W_per_m_K": 1.4, "conductivity_by_axis_W_per_m_K": {"a": 2.0, "b": 1.6, "c": 0.79}, "principal_conductivities_W_per_m_K": [0.67, 1.6, 2.0], "isotopically_pure_conductivity_W_per_m_K": 1.5, "conductivity_in_100_nm_grains_W_per_m_K": 1.2, "conductivity_by_axis_within_one_100_nm_grain_W_per_m_K": {"a": 1.6, "b": 1.4, "c": 0.66}, "frequency_below_which_heat_is_carried_in_100_nm_grains_cm-1": {"50%": 38, "90%": 151}, "percent_of_heat_by_the_lowest_three_branches_in_100_nm_grains": 45, "lattice_thermal_diffusivity_mm2_per_s": 0.96, "isochoric_heat_capacity_MJ_per_m3_K": 1.51, "heat_carriers": {"median_free_path_nm": 15, "median_speed_km_per_s": 1.7, "median_lifetime_ps": 8.2, "percent_of_heat_capacity_that_carries_half_the_heat": 1.6}, "heat_carriers_along_the_best_direction": {"median_speed_km_per_s": 1.6, "median_lifetime_ps": 8.5, "percent_of_heat_capacity_that_carries_half_the_heat": 0.75}, "heat_carriers_along_the_worst_direction": {"median_speed_km_per_s": 1.1, "median_lifetime_ps": 8.2, "percent_of_heat_capacity_that_carries_half_the_heat": 0.59}, "frequency_below_which_heat_is_carried_cm-1": {"50%": 33, "90%": 142}, "percent_of_heat_by_frequency_cm-1": {"0 to 20": 19, "20 to 40": 41, "40 to 60": 18, "60 to 80": 3, "80 to 100": 3, "100 to 120": 3, "120 to 140": 2, "140 to 160": 3, "160 to 180": 3, "over 180": 4}, "percent_of_heat_by_branch": {"1": 18, "2": 18, "3": 15, "4": 13, "5": 6, "6": 5, "7 to 60": 26}, "modes_that_carry_the_most_heat": [{"branch": 3, "at": "q = (1/9, 0, 0)", "equivalent_wavevectors": 2, "frequency_cm-1": 25, "speed_km_per_s": 3.8, "lifetime_ps": 32, "percent_of_heat": 3.7}, {"branch": 3, "at": "q = (1/9, 0, 1/5)", "equivalent_wavevectors": 2, "frequency_cm-1": 27, "speed_km_per_s": 3.6, "lifetime_ps": 18, "percent_of_heat": 1.9}, {"branch": 2, "at": "q = (0, 1/7, 0)", "equivalent_wavevectors": 2, "frequency_cm-1": 13, "speed_km_per_s": 2.3, "lifetime_ps": 50, "percent_of_heat": 1.8}, {"branch": 2, "at": "q = (1/9, 0, 0)", "equivalent_wavevectors": 2, "frequency_cm-1": 15, "speed_km_per_s": 2.3, "lifetime_ps": 36, "percent_of_heat": 1.5}, {"branch": 3, "at": "q = (0, 1/7, 0)", "equivalent_wavevectors": 2, "frequency_cm-1": 16, "speed_km_per_s": 2.7, "lifetime_ps": 26, "percent_of_heat": 1.2}, {"branch": 3, "at": "q = (1/9, 0, −1/5)", "equivalent_wavevectors": 2, "frequency_cm-1": 25, "speed_km_per_s": 3.0, "lifetime_ps": 17, "percent_of_heat": 0.9}, {"branch": 2, "at": "q = (1/9, 0, 1/5)", "equivalent_wavevectors": 2, "frequency_cm-1": 17, "speed_km_per_s": 2.1, "lifetime_ps": 25, "percent_of_heat": 0.9}, {"branch": 1, "at": "q = (0, 1/7, 1/5)", "equivalent_wavevectors": 2, "frequency_cm-1": 13, "speed_km_per_s": 2.2, "lifetime_ps": 24, "percent_of_heat": 0.9}], "heat_capacity_weighted_anharmonic_linewidth_percent_of_frequency": 1.6, "cubic_forces_at_classical_thermal_displacements_percent_of_harmonic": 16, "four_phonon_percent_of_heat_carrying_phonons_scattering": 12, "tunnelling_percent_of_conductivity": 9}, "measured": ["Measured on As2S3 (amorphous): thermal conductivity 0.16 W/(m K) (283 K).", "Measured on As2S3 (amorphous): thermal conductivity 0.17 W/(m K) (300 K).", "Measured on As2S3 (amorphous): thermal conductivity 0.167 W/(m K) (313 K)."], "ground_state": {"method": "r²SCAN+rVV10", "program": "dft", "energy_above_hull_meV_per_atom": 6, "magnetic_order": "none"}, "notes_on_the_results": {"notes": ["The direction of the lowest principal value lies 2° from the normal to a and b.", "The conductivity would be 14% higher without four-phonon scattering, and 4% lower in the relaxation-time approximation.", "Our own correction for the longest sound waves, which phono3py's mesh samples poorly, gives 10% of the conductivity.", "Tunnelling isn't calculated again for the mean values without four-phonon scattering, with one isotope of each element and in grains, but is held at 0.12 W/(m K).", "By the fitted force constants, the lowest optical mode at Γ is 15 cm⁻¹, moving the atoms mostly along a, with 60% of its kinetic energy on As (15% on As2 and 15% on As4) and 40% on S; and the lowest mode of the waves that double the cell, at q = (0, 0, 1/2), is 9 cm⁻¹, moving the atoms mostly along a, with 62% of its kinetic energy on As (16% on As3 and 16% on As1) and 38% on S. Under 40 cm⁻¹ the fit can be off by tens of cm⁻¹, and can hide a weak instability.", "In its harmonic spectrum, by frozen waves, a mode at Γ or on the zone's boundary is too soft, beside the calculation's noise, to be sure of its frequency or that it's real.", "The remaining notes are on the crystal's structure and ground state.", "The crystal lies 6 meV per atom above another structure of this formula, a measured one (COD 9008211) in space group P2_1/c."]}, "run_times": {"this_property": ["Drawing of randomly displaced supercells: 3 s on 4 vCPUs (AMD EPYC).", "r²SCAN+rVV10 single point, 146 runs: from 12 s (60 atoms, 6 k-points) to 56 s (100 atoms, 9 k-points) on 16 vCPUs (AMD EPYC), summing to 59 min.", "r²SCAN DFPT permittivity and Born charges with their ground state (20 atoms, 36 k-points, further k-points of its own for the field's response): 44 s on 16 vCPUs (AMD EPYC).", "phono3py and FourPhonon, phonon Boltzmann transport with three-phonon scattering and randomly sampled four-phonon processes, after a fit of force constants to given forces (20 atoms, 315 three-phonon q-points): 22 min on 16 vCPUs (Intel Xeon).", "Together these used 22 vCPU-hours."]}}